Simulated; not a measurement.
{"formula": "LaMg2Ga2", "space_group": "P4/mmm", "property": "orbital make-up of the electronic states", "method": {"name": "r²SCAN, with Löwdin's projections of the states", "program": "our DFT code", "known_error": "In our tests on 61 crystals, our DFT code and VASP agreed within 0.05 eV on a centre and 1 point on a share nine times in ten, but another choice of orbitals often changes a share by 10 to 60% of itself, and typically moves a centre by 0.1 eV, or by 0.3 for an early metal's d and 0.7 for a metal's p."}, "notes": ["Our DFT code projects the states on free atoms' orbitals, made orthogonal by Löwdin's method, and our own script averages over energy, so counts and shares are approximate.", "A shell's centre is the mean energy of the middle 80% of its filled states, over all its element's atoms, and its marks are the means around their 10% and 90% points. Its count includes its share of the bonds, so a formally empty shell has one too.", "Energies are from the Fermi level, and states are counted down to −12 eV, or −17 for La 5d, Ga 4s and Ga 4p. A shell may have gaps between its marks, so its centre is a mean and needn't be a level. Weight in a distant band can pull a mark far out, and the centre too.", "Densities of states are of both spins, and are converged to about 5%, except beside narrow peaks and in dips. Those at the Fermi level are averaged over about 0.1 eV, so beside a steep edge they take in its tail.", "The rest of the states lies in shells that aren't named, such as most elements' outer s, or in no orbital, as between the atoms. Most metals' empty p shells aren't projected on, so their neighbours' counts and shares take in part of that weight.", "The d shell of La is wide enough to take in part of the neighbours' states, so its weight in the filled states and at the Fermi level can be too high.", "The f shell of La is empty in the free atom, so its count is mixed in from other states, and its weight in the filled states and at the Fermi level depends much on the projection."], "caution": "The crystal's structure or ground state is in some doubt; see the notes after the results.", "structure": {"cell": {"a": 4.395, "c": 5.971}, "sites": [["La", "1a", 0, 0, 0], ["Mg", "2e", 0, 0.5, 0.5], ["Ga", "2h", 0.5, 0.5, 0.2061]], "relaxed_in": "r²SCAN", "starting_structure": "a calculated one, made by putting other elements into a structure from the Materials Project or the Crystallography Open Database and relaxing it with the learned potential PET-OMat"}, "values": {"filled_shells": {"La 5d": {"electrons_per_atom": 2.3, "centre_eV": -1.62, "lower_mark_eV": -5.7, "upper_mark_eV": -0.2}, "La 4f": {"electrons_per_atom": 0.1, "centre_eV": -1.1, "lower_mark_eV": -3.8, "upper_mark_eV": -0.1}, "Ga 4s": {"electrons_per_atom": 1.3, "centre_eV": -6.25, "lower_mark_eV": -8.0, "upper_mark_eV": -2.6}, "Ga 4p": {"electrons_per_atom": 2.7, "centre_eV": -2.01, "lower_mark_eV": -5.4, "upper_mark_eV": -0.5}}, "states_at_the_fermi_level_per_eV_per_atom": 0.49, "mean_states_per_eV_per_atom_in_ranges_from_the_fermi_level": {"−1.5 to 0 eV": 0.64, "−0.3 to 0 eV": 0.5, "0 to 0.3 eV": 0.47, "0 to 1.5 eV": 0.42}, "shares_at_the_fermi_level_percent": {"La 5d": 41, "Ga 4p": 36, "Ga 4s": 4, "La 4f": 4, "the rest": 15}, "states_at_the_fermi_level_per_eV_per_atom_of_its_element": {"La 5d": 1.01, "La 4f": 0.099, "Ga 4s": 0.052, "Ga 4p": 0.44}}, "ground_state": {"method": "r²SCAN", "program": "our DFT code", "energy_above_hull_meV_per_atom": 37, "magnetic_order": "none"}, "notes_on_the_results": {"notes": ["Within 1.5 eV of the Fermi level the density of states, per eV and atom and averaged over about 0.1 eV, is highest (0.76) at −1.10 eV. It stays above half of that from −1.73 to +0.42 eV, which reaches beyond those 1.5 eV. Within 1.5 eV of the Fermi level it is lowest (0.28) at +0.75 eV.", "The remaining notes are on the crystal's structure and ground state.", "The crystal lies 37 meV per atom above another structure of this formula, one from OQMD in space group I4/mmm."]}, "run_times": {"this_property": ["Our DFT code, r²SCAN single point with density of states (5 atoms, 384 k-points, 2,475-point k-mesh for the density of states): 25 s on 4 vCPUs (AMD EPYC)."]}}